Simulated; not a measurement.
{"formula": "MgAs2", "space_group": "P2_1/c", "property": "electric field gradients and quadrupole couplings", "method": {"name": "r²SCAN+rVV10", "program": "dft", "known_error": "In our tests on 74 crystals, 83 quadrupole couplings of various elements lay typically 10% from the measured ones, and within 25% four times in five, though small ones can be far off."}, "notes": ["The gradients are for atoms at rest. Vzz is the tensor's principal value of largest size. A coupling is the size of eQVzz/h, for the isotope's tabulated quadrupole moment Q (Stone, IAEA, INDC(NDS)-0833, 2021). A site's number counts its element's sites in the structure's order."], "caution": "Some of these results are doubtful; see the notes after them.", "values": {"sites": {"Mg1": {"Vzz_1e21_V_per_m2": 0.59, "asymmetry": 0.5, "isotope": "25Mg", "quadrupole_coupling_size_MHz": 2.82, "highest_NQR_line_MHz": 0.809}, "Mg2": {"Vzz_1e21_V_per_m2": -0.69, "asymmetry": 0.92, "isotope": "25Mg", "quadrupole_coupling_size_MHz": 3.32, "highest_NQR_line_MHz": 0.889}, "As1": {"Vzz_1e21_V_per_m2": -30.5, "asymmetry": 0.57, "Vzz_axis": "at 89° to its shortest bond (to As)", "isotope": "75As", "quadrupole_coupling_size_MHz": 229, "highest_NQR_line_MHz": 121}, "As2": {"Vzz_1e21_V_per_m2": -27.7, "asymmetry": 0.54, "Vzz_axis": "at 85° to its shortest bond (to As)", "isotope": "75As", "quadrupole_coupling_size_MHz": 208, "highest_NQR_line_MHz": 109}, "As3": {"Vzz_1e21_V_per_m2": -27.9, "asymmetry": 0.54, "Vzz_axis": "at 89° to its shortest bond (to As)", "isotope": "75As", "quadrupole_coupling_size_MHz": 210, "highest_NQR_line_MHz": 110}, "As4": {"Vzz_1e21_V_per_m2": -28.4, "asymmetry": 0.57, "Vzz_axis": "at 87° to its shortest bond (to As)", "isotope": "75As", "quadrupole_coupling_size_MHz": 214, "highest_NQR_line_MHz": 113}}}, "structure": {"cell": {"a": 9.759, "b": 7.988, "c": 8.343, "beta": 102.45}, "sites": [["Mg", "4e", 0.0732, 0.2498, 0.3881], ["Mg", "4e", 0.3862, 0.608, 0.2235], ["As", "4e", 0.0848, 0.7321, 0.9016], ["As", "4e", 0.2332, 0.5202, 0.4403], ["As", "4e", 0.2507, 0.5032, 0.9267], ["As", "4e", 0.379, 0.5624, 0.713]], "relaxed_in": "r²SCAN+rVV10", "starting_structure": "a guess, made by putting other elements into another crystal's structure, and relaxing or resizing it with learned potentials"}, "ground_state": {"method": "r²SCAN+rVV10", "program": "dft", "energy_above_hull_meV_per_atom": 87, "magnetic_order": "none"}, "notes_on_the_results": {"notes": ["By Löwdin's projections, As1's p orbital along the axis of Vzz holds 1.73 electrons, and the two across it 1.11 each on average; As3's p orbital along the axis of Vzz holds 1.69 electrons, and the two across it 1.08 each on average; As4's p orbital along the axis of Vzz holds 1.70 electrons, and the two across it 1.09 each on average. These counts move charge from anions to cations, so they compare only between sites with like neighbours, and to about 0.03 electron. In our tests such counts followed large changes of a gradient, but not always those of about 10%.", "Where the asymmetry is near 1, Vzz's sign and axis say little.", "The remaining notes are on the crystal's structure and ground state.", "Another structure of this formula, one from Alexandria in space group I4_122, lies 39 meV per atom below the crystal.", "At its size, the gap in r²SCAN+rVV10 is typically 20 to 40% too narrow, by our tests, and can be under half the real one."]}, "run_times": {"this_property": ["r²SCAN+rVV10 single point with electric field gradients (24 atoms, 60 k-points): 20 s on 16 vCPUs (AMD EPYC).", "r²SCAN+rVV10 single point (24 atoms, 60 k-points): 30 s on 16 vCPUs (AMD EPYC).", "Together these used 13 vCPU-minutes."]}}